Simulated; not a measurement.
{"property": "how strain changes a hop's barrier", "host": "zinc-blende BAs", "formula": "BAs", "defect": "an interstitial Si", "symbol": "Si_i", "method": "Plane-wave PAW DFT, in a supercell of 256 sites with one k-point away from Γ, Gaussian smearing of 0.01 eV and no symmetry, at 0 K and without vibrations, dispersion or spin–orbit coupling. The starts are the lowest form and the highest saddle of the lowest path for long-range travel that a search with elastic bands had found in r²SCAN, without strain and with an older build. r²SCAN relaxed the atoms to 0.005 eV/Å without strain, and to 0.01 at each strain of the series. The saddle, to twice those forces, came from a minimum-mode search that tested its curvature and order once but not its ends, and was mostly followed by relaxations across that mode and our own Newton steps along it. HSE06 and PBEsol each moved the atoms again, without strain. Each method has its own lattice and elastic constants, and its cutoff's middle is 450 eV in r²SCAN, 390 eV in HSE06 and 390 eV in PBEsol. Each relaxed cell was searched for lower electronic states. A strained one starts from the unstrained structure and magnetic order, so another form may come lower under strain. Dipoles come from the stress less the perfect supercell's, averaged over the defect's own symmetry.", "known_error": "This kind missed its check against measurements. The main methods missed five measured migration volumes, all small, by 93% of their mean size on average. Only one was in a host with a gap, germanium, where r²SCAN has the right sign but over twice the size. No saddle's anisotropy was checked. A migration volume can depend on the supercell's size, mostly in oxides and Ge. In r²SCAN a larger supercell changed 13 of 77 migration volumes by over 10% and 0.5 Å³, with a median of 19% among those. Ten of them were among the 32 in oxides, and two among the five in Ge.", "definitions": "Strain and stress are positive in tension. The conventional cell's a lies along x and its b in the plane of x and y, and tensors are listed as xx, yy, zz, yz, xz and xy. The elastic dipole is minus the formation energy's slope in the strain, with the atoms' chemical potentials fixed. The relaxation volume is that energy's slope in the pressure, where 1 Å³ is 6.24 meV/GPa. It's the crystal's change of volume at a fixed number of sites. An atom's listed neighbours are only its nearest, and may leave out bonds that are over about a tenth longer. The barrier is the saddle's energy over the lowest form's, which needn't lie beside it, and leaves out the defect's formation. The migration dipole is the saddle's less the mean over the lowest form's orientations, and a positive migration volume means that pressure raises the barrier. Under biaxial strain the crystal is a film on the named plane with a free face, and under uniaxial stress a bar along the named direction with free sides, both by linear elasticity. Planes or directions that are alike in r²SCAN are listed apart where another method tells them apart. They may be alike only by chance. Otherwise that method's state has less symmetry, or a slight distortion was averaged away in r²SCAN, and then which of them is singled out is arbitrary. Slopes are for the printed orientation under each equivalent plane or direction. The series takes at each sign the one that lowers the energy most, as if the defect could turn, and does so for the form and the saddle separately, so it gives the easiest copy of this hop, which needn't be enough for long-range travel. The barrier's slopes hold only while a strain splits the lowest form's orientations by less than kT.", "notes": ["Another saddle on the path lay within 0.15 eV of this one, and could become the highest under strain.", "This charge needn't be the stable one at a given Fermi level.", "At a biaxial strain of +2% in r²SCAN, the saddle may have changed its form, as an atom moved 0.49 Å."], "host_crystal": {"space_group": "F-43m", "a_b_c_Å": {"r²SCAN": [4.785, 4.785, 4.785], "HSE06": [4.771, 4.771, 4.771], "PBEsol": [4.768, 4.768, 4.768]}, "volume_per_atom_Å3": {"r²SCAN": 13.69, "HSE06": 13.58, "PBEsol": 13.55}, "bulk_modulus_GPa": {"r²SCAN": 140, "HSE06": 146, "PBEsol": 140}, "elastic_constants_in_r²SCAN_GPa": {"C11": 289, "C12": 66, "C44": 157}, "band_gap_eV": {"r²SCAN": 1.38, "HSE06": 1.82, "PBEsol": 1.08}, "gap_under_pressure_meV_per_GPa": {"r²SCAN": -7.0, "HSE06": -6.7, "PBEsol": -7.1}}, "lowest_form": {"charge": 0, "net_spin_μB": 0, "structure_in_r²SCAN": {"point_group_within_0.04_Å": "m", "in_words": "One Si has 1 B at 2.09 Å and 3 As at 2.28 Å, and lies 0.75 Å from a site of B, which in the perfect crystal has 4 neighbours at a mean 2.07 Å. One B has 1 B at 1.57 Å and 2 As at 1.93 to 1.95 Å, and lies 0.73 Å from a site of B, which in the perfect crystal has 4 neighbours at a mean 2.07 Å. One B lies between the sites, with 1 B at 1.57 Å, 2 As at 2.00 Å and 1 Si at 2.09 Å. The host's other largest moves are As by 0.59 Å.", "nearest_atoms_Å": ["B 0.80 -0.79 -0.79", "B -0.63 -0.33 -0.33", "Si -0.17 1.11 1.11", "As 1.45 -2.07 -2.07", "As 1.86 0.38 0.38", "As -1.34 0.51 -2.00", "As -1.34 -2.00 0.51", "As -1.28 2.92 0.27", "As -1.28 0.27 2.92"]}, "Bader_charges_and_volumes_in_r²SCAN": "Si +1.85 e and 8.8 Å³; B -0.27 e and 10.1 Å³; B +0.06 e and 8.2 Å³; the perfect host's As -0.21 e and 18.7 Å³; the perfect host's B +0.21 e and 8.7 Å³", "elastic_dipole_eV": {"r²SCAN": [38.5, 17.5, 17.5, -2.6, -1.8, -1.8], "HSE06": [38.5, 18.1, 18.1, -2.5, -1.6, -1.6], "PBEsol": [35.7, 17.2, 17.2, -2.3, -1.8, -1.8]}, "relaxation_volume_Å3": {"r²SCAN": 28.0, "HSE06": 27.4, "PBEsol": 26.7}}, "saddle": {"charge": 0, "net_spin_μB": 0, "structure_in_r²SCAN": {"point_group_within_0.04_Å": "1", "in_words": "One Si lies between the sites, with 1 B at 1.83 Å, 1 B at 2.06 Å, 1 As at 2.22 Å and 1 As at 2.38 Å. One B has 1 Si at 1.83 Å and 2 As at 1.93 to 2.00 Å, and lies 0.64 Å from a site of B, which in the perfect crystal has 4 neighbours at a mean 2.07 Å. The host's other largest moves are B by 0.58 Å, As by 0.57 Å and As by 0.34 Å.", "nearest_atoms_Å": ["B 0.16 0.52 0.74", "Si -0.16 -0.52 -0.74", "As 1.56 1.62 1.48", "As -1.00 -0.81 1.66", "B -1.70 -1.73 -0.12", "As 1.85 -1.16 -1.41", "As -1.01 1.67 -1.12"]}, "Bader_charges_and_volumes_in_r²SCAN": "Si +1.65 e and 8.5 Å³; B -0.73 e and 11.8 Å³", "elastic_dipole_eV": {"r²SCAN": [19.1, 19.0, 29.4, 7.5, -9.4, -3.1], "HSE06": [19.5, 19.8, 30.1, 7.3, -10.2, -2.4], "PBEsol": [18.5, 16.7, 29.0, 4.1, -5.8, -2.8]}, "relaxation_volume_Å3": {"r²SCAN": 25.6, "HSE06": 25.5, "PBEsol": 24.4}}, "hop": {"largest_moves_between_its_ends": "B by (0.5, 0.5, -0.4) Å", "barrier_eV": {"r²SCAN": 1.91, "HSE06": 1.9, "PBEsol": 1.54}, "migration_dipole_eV": {"r²SCAN": [-5.5, -5.5, 4.9, 7.5, -9.4, -3.1], "HSE06": [-5.4, -5.1, 5.3, 7.3, -10.2, -2.4], "PBEsol": [-4.9, -6.7, 5.7, 4.1, -5.8, -2.8]}, "migration_volume_Å3": {"r²SCAN": -2.3, "HSE06": -1.9, "PBEsol": -2.3}, "slopes_of_the_barrier": {"meV_per_%_of_biaxial_strain": {"(0 0 1)": {"r²SCAN": 132, "HSE06": 130, "PBEsol": 146}, "(0 1 0)": {"r²SCAN": -19, "HSE06": -23, "PBEsol": -42}, "(1 0 0)": {"r²SCAN": -18, "HSE06": -27, "PBEsol": -15}}, "meV_per_%_of_strain_under_uniaxial_stress": {"[1 1 0]": {"r²SCAN": 96, "HSE06": 88, "PBEsol": 100}, "[1 -1 0]": {"r²SCAN": 33, "HSE06": 39, "PBEsol": 43}, "[1 0 -1]": {"r²SCAN": -105, "HSE06": -115, "PBEsol": -80}, "[0 1 1]": {"r²SCAN": -85, "HSE06": -88, "PBEsol": -49}, "[0 1 -1]": {"r²SCAN": 67, "HSE06": 61, "PBEsol": 35}, "[1 0 1]": {"r²SCAN": 86, "HSE06": 92, "PBEsol": 39}}}, "classical_rates_with_an_assumed_prefactor_of_1e13_per_s": {"at_400_°C": {"log10_of_hops_per_s": {"r²SCAN": -1.3, "HSE06": -1.2, "PBEsol": 1.5}, "factor_at_1_GPa_of_pressure": {"r²SCAN": 1.3, "HSE06": 1.2, "PBEsol": 1.3}, "range_of_the_methods_in_decades": 2.8}}}, "agreement_of_the_methods": "Each of the defect's volumes and slopes has 3 methods. Of the 12 that aren't close to zero, they agree on every sign, and their range is a median 26% of the largest size.", "series_in_r²SCAN": {"hydrostatic_pressure": {"volume_change_%": [-1.5, 0.0, 1.5], "pressure_GPa": [2.18, 0.0, -2.04], "lowest_form": {"change_in_formation_energy_meV": [373, 0, -363], "mean_distance_from_Si_to_its_1_nearest_B_Å": [2.085, 2.089, 2.091]}, "saddle": {"change_in_formation_energy_meV": [342, 0, -334], "mean_distance_from_Si_to_its_1_nearest_B_Å": [1.834, 1.835, 1.836]}, "barrier_eV": [1.881, 1.912, 1.942]}, "biaxial_strain_on_(0 0 1)_unless_another_is_named": {"strain_%": [-2.0, -1.0, 0.0, 1.0, 2.0], "stress_GPa": [-7.02, -3.38, 0.0, 3.12, 6.01], "volume_change_per_unit_strain": 1.54, "lowest_form": {"plane": ["(1 0 0)", "(1 0 0)", null, "(0 0 1)", "(0 0 1)"], "change_in_formation_energy_meV": [343, 173, 0, -479, -955], "mean_distance_from_Si_to_its_1_nearest_B_Å": [2.079, 2.085, 2.089, 2.091, 2.095]}, "saddle": {"plane": ["(0 0 1)", "(0 0 1)", null, "(0 1 0)", "(0 1 0)"], "change_in_formation_energy_meV": [466, 241, 0, -388, -787], "mean_distance_from_Si_to_its_1_nearest_B_Å": [1.837, 1.835, 1.835, 1.841, 1.855]}, "barrier_eV": [2.035, 1.981, 1.912, 2.003, 2.08]}, "uniaxial_stress_along_[1 1 0]_unless_another_is_named": {"strain_%": [-1.0, 0.0, 1.0], "stress_GPa": [-3.29, 0.0, 3.1], "volume_change_per_unit_strain": 0.76, "lowest_form": {"direction": ["[0 1 1]", null, "[1 -1 0]"], "change_in_formation_energy_meV": [57, 0, -264], "mean_distance_from_Si_to_its_1_nearest_B_Å": [2.089, 2.089, 2.097]}, "saddle": {"direction": ["[1 1 0]", null, "[1 0 -1]"], "change_in_formation_energy_meV": [84, 0, -294], "mean_distance_from_Si_to_its_1_nearest_B_Å": [1.835, 1.835, 1.833]}, "barrier_eV": [1.939, 1.912, 1.882]}}, "run_times": ["r²SCAN relaxation and search for lower states of the perfect supercell, in the DFT code (256 atoms): 276 s on 16 vCPUs (AMD EPYC).", "r²SCAN relaxation and search for lower states, in the DFT code (257 atoms): 275 s on 16 vCPUs (AMD EPYC).", "r²SCAN relaxations and searches for lower states under strain of the perfect supercell, in the DFT code, 8 runs (256 atoms): 374 to 2,230 s each on 16 vCPUs (AMD EPYC, Intel Xeon).", "r²SCAN relaxations and searches for lower states under strain, in the DFT code (257 atoms): 2,708 s on 16 vCPUs (Intel Xeon).", "r²SCAN saddle search and search for lower states, in the DFT code (257 atoms): 2,728 s on 16 vCPUs (Intel Xeon).", "r²SCAN saddle searches and searches for lower states under strain, in the DFT code (257 atoms): 7,335 s on 16 vCPUs (Intel Xeon).", "HSE06 relaxation and search for lower states of the perfect supercell, in the DFT code (256 atoms): 41 s on one H200.", "HSE06 relaxation and search for lower states, in the DFT code (257 atoms): 50 s on one H100.", "HSE06 saddle search and search for lower states, in the DFT code (257 atoms): 59 s on one H100.", "PBEsol relaxation and search for lower states of the perfect supercell, in the DFT code (256 atoms): 328 s on 16 vCPUs (AMD EPYC 9755).", "PBEsol relaxation and search for lower states, in the DFT code (257 atoms): 312 s on 16 vCPUs (AMD EPYC 9755).", "PBEsol saddle search and search for lower states, in the DFT code (257 atoms): 1,464 s on 16 vCPUs (AMD EPYC 9755)."]}